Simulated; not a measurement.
{"formula": "Ge2Te2S", "space_group": "Cmc2_1", "property": "band gap", "method": {"name": "HSE06, without phonons or spin–orbit coupling, but for the values that name the coupling", "program": "dft", "known_error": "In our tests HSE06 closed several narrow gaps, of up to 0.3 eV, and an optical one of 0.75 eV. A zero can also be false where the real crystal has a lower symmetry."}, "notes": ["The calculation keeps the crystal's symmetry, so it could miss a gap that needs orbitals or charges to order, or atoms to pair."], "values": {"band_gap_eV": 0.0, "band_gap_with_spin_orbit_eV": 0.0}, "structure": {"cell": {"a": 3.871, "b": 22.882, "c": 5.78}, "sites": [["Ge", "4a", 0, 0.1069, 0], ["Ge", "4a", 0, 0.3098, 0.083], ["Te", "4a", 0, 0.2991, 0.6014], ["Te", "4a", 0, 0.485, 0.4793], ["S", "4a", 0, 0.1199, 0.5978]], "relaxed_in": "r²SCAN+rVV10", "starting_structure": "a calculated one from the Alexandria database"}, "ground_state": {"method": "r²SCAN+rVV10", "program": "dft", "energy_above_hull_meV_per_atom": 102, "band_gap_eV": 0.0, "band_gap_with_spin_orbit_eV": 0.0, "magnetic_order": "none"}, "notes_on_the_results": {"notes": ["When HSE06 is made self-consistent with spin–orbit coupling, there is still no gap."]}, "run_times": {"this_property": ["HSE06 single point with band energies (10 atoms, 100 k-points, bands at 10 k-points): 4.0 min on 16 vCPUs (AMD EPYC).", "r²SCAN+SOC single point with band energies (10 atoms, 120 k-points, with a search for the band edges over many further k-points): 70 s on 16 vCPUs (AMD EPYC).", "HSE06+SOC single point with band energies (10 atoms, 100 k-points, bands at 5 k-points): 86 min on 32 vCPUs (AMD EPYC).", "r²SCAN single point, 2 runs (10 atoms): 8 s (40 k-points) and 31 s (400 k-points) on 4 vCPUs (AMD EPYC).", "r²SCAN single point with band energies (10 atoms, 200 k-points, bands at 186 k-points): 15 s on 16 vCPUs (AMD EPYC).", "Together these used 47 vCPU-hours."]}}